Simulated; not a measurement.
{"formula": "CsNaPtH6", "space_group": "P312", "property": "refractive index and optical absorption", "method": {"name": "r²SCAN by independent particles, moved to HSE06's gap, without excitons, local fields, phonons or spin–orbit coupling", "program": "dft", "known_error": "In our tests on 54 crystals with direct gaps over 1.2 eV, it missed the refractive index measured below the gap by 3% on average, while Abbe numbers were about a quarter too high, and absorption near the edge was often only half the measured."}, "notes": ["If p, d or f levels of Pt form a band edge, spin–orbit coupling mixes them, which can brighten a weak or forbidden transition, though not one that parity forbids, and can shrink the spread between polarisations.", "The onsets share the error of HSE06's gap. In our tests on nine compounds of Pd, Pt or Ir without moments, none an oxide, fluoride or chloride, HSE06 missed the measured gap by 0.3 eV on average, either way.", "Coordinates of k are in the reciprocal axes of the conventional cell.", "The remaining notes are on the crystal's structure and ground state.", "The gap in r²SCAN is typically 20 to 30% too narrow, by our tests.", "With spin–orbit coupling a gap in r²SCAN is usually too narrow, so it needn't be nearer the real one than the gap without."], "caution": "Some of these results are doubtful; see the notes after them.", "values": {"refractive_index_at_long_wavelengths": 1.73, "electronic_permittivity": 3.0, "refractive_index_at_589_nm": 1.77, "refractive_index_at_589_nm_by_polarisation": {"across c": 1.76, "along c": 1.79}, "birefringence_at_long_wavelengths": 0.027, "birefringence_at_589_nm": 0.031, "abbe_number": 25, "onset_of_direct_absorption_at_1_per_μm_eV": 5.38, "onset_above_band_gap_eV": 0.31, "onset_of_direct_absorption_at_10_per_μm_eV": 5.48, "direct_absorption_at_589_nm_per_μm": 0, "efficiency_of_an_ideal_solar_cell_0.5_μm_thick_by_direct_absorption_percent": 0.0}, "structure": {"cell": {"a": 5.411, "c": 6.033}, "sites": [["Cs", "1a", 0, 0, 0], ["Na", "1d", "1/3", "2/3", 0.5], ["Pt", "1f", "2/3", "1/3", 0.5], ["H", "6l", 0.4231, 0.0908, 0.6605]], "relaxed_in": "r²SCAN", "starting_structure": "a calculated one from the Alexandria database"}, "ground_state": {"method": "r²SCAN", "program": "dft", "energy_above_hull_meV_per_atom": 61, "magnetic_order": "none"}, "notes_on_the_results": {"notes": ["Every transition is moved up by 0.57 eV, which makes the least direct gap 5.27 eV, as in HSE06. The band gap in HSE06 is 5.07 eV, and without phonons nothing is absorbed between the two.", "The transition across r²SCAN's least direct gap, at a point near k = (0, 0, 0.05), is weak: its Kane energy 2|p|²/m is 0.68 eV, as a mean over polarisations (1.0 across c and 0.00 along c). The first transition at that point whose mean Kane energy is 1 eV or more lies 0.39 eV higher.", "Some polarisation reaches 1 per μm at 5.33 eV, and at 5.42 eV all of them do, a spread of 0.10 eV. By axis, it is first reached at 5.33 eV across c and 5.42 eV along c.", "Up to 12 eV, the mean ε₂, smoothed by 0.1 eV, has peaks of 4.8 at 5.8 eV, 6.2 at 6.7 eV and 1.5 at 10.4 eV.", "Spin–orbit coupling, which is left out, narrows the least direct gap by 0.21 eV, and may move the onsets by as much."]}, "run_times": {"this_property": ["HSE06 single point with band energies (9 atoms, 48 k-points, bands at 4 k-points): 15 s on 16 vCPUs (Intel Xeon).", "r²SCAN single point with independent-particle optics (9 atoms, 5×5×5 k-mesh, 58 bands, k·p interpolation between the k-points): 26 s on 4 vCPUs (Intel Xeon).", "r²SCAN single point with independent-particle optics (9 atoms, 5×5×5 k-mesh, 1 k-point for the optics, 25 empty bands): 14 s on 4 vCPUs (Intel Xeon).", "Together these used 6.7 vCPU-minutes."]}}